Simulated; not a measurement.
{"formula": "CsCuF4", "space_group": "I4/mcm", "property": "band gap", "method": {"name": "HSE06, without phonons or spin–orbit coupling, but for the values that name the coupling", "program": "dft", "known_error": "In our one test on a compound with trivalent Cu, Ag or Au, the mixed-valent AgO, HSE06's gap was a few tenths of an eV narrower than the measured one, though it often overstates other metals' gaps between d levels."}, "notes": ["If this gap lies between the filled and the empty d levels of Cu, HSE06 may overstate it, since in pyrite it sets such levels over 1 eV farther apart than GW does (Zhang and Jiang, 2021, Front. Chem. 9, 747972).", "Coordinates of k are in the reciprocal axes of the conventional cell.", "The remaining notes are on the crystal's structure and ground state.", "A real form can lie above another if it is made at high pressure or temperature. DFT can also misrank two forms, as r²SCAN puts rutile above anatase, and hcp Co above bcc."], "structure": {"cell": {"a": 6.203, "c": 12.261}, "sites": [["Cs", "4a", 0, 0, 0.25], ["Cu", "4d", 0, 0.5, 0], ["F", "16l", 0.1415, 0.6415, 0.1005]], "relaxed_in": "r²SCAN", "starting_structure": "a calculated one from the Materials Project"}, "values": {"band_gap_eV": 4.16, "gap_type": "direct", "valence_top_at": "zone-boundary point k = (0.5, 0.5, 0)", "conduction_bottom_at": "zone-boundary point k = (0.5, 0.5, 0)", "least_direct_gap_eV": 4.16, "band_gap_with_spin_orbit_eV": 4.14}, "ground_state": {"method": "r²SCAN", "program": "dft", "energy_above_hull_meV_per_atom": 62, "band_gap_eV": 2.07, "magnetic_order": "none"}, "notes_on_the_results": {"notes": ["The valence bands are as high at Γ, to within 0.01 eV.", "The gap with spin–orbit coupling is HSE06's, less the 0.02 eV that the coupling takes from the gap in r²SCAN on this structure.", "In hindsight, the test on AgO probably shows no error of HSE06's.", "The remaining notes are on the crystal's structure and ground state.", "The crystal lies 62 meV per atom above another structure of this formula, one from our own calculations in space group P4/mmm."]}, "run_times": {"this_property": ["HSE06 single point with band energies (12 atoms, 75 k-points, bands at 6 k-points): 28 s on 16 vCPUs (AMD EPYC).", "r²SCAN+SOC single point with band energies (12 atoms, 36 k-points, with a search for the band edges over many further k-points): 10 s on 16 vCPUs (AMD EPYC).", "Together these used 10 vCPU-minutes.", "Of these, the runs added for a study of the band edges with spin–orbit coupling (methods run: r²SCAN+SOC) used 2.7 vCPU-minutes.", "A calculation may also rest on runs that weren't added for it."]}}